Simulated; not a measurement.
{"formula": "Rh5GeB2", "space_group": "Immm", "property": "orbital make-up of the electronic states", "method": {"name": "r²SCAN, with Löwdin's projections of the states", "program": "our DFT code", "known_error": "In our tests on 61 crystals, our DFT code and VASP agreed within 0.05 eV on a centre and 1 point on a share nine times in ten, but another choice of orbitals often changes a share by 10 to 60% of itself, and typically moves a centre by 0.1 eV, or by 0.3 for an early metal's d and 0.7 for a metal's p."}, "notes": ["Our DFT code projects the states on free atoms' orbitals, made orthogonal by Löwdin's method, and our own script averages over energy, so counts and shares are approximate.", "A shell's centre is the mean energy of the middle 80% of its filled states, over all its element's atoms, and its marks are the means around their 10% and 90% points. Its count includes its share of the bonds, so a formally empty shell has one too.", "Energies are from the Fermi level, and states are counted down to −12 eV, or −17 for Ge 4s, Ge 4p and B 2p. A shell may have gaps between its marks, so its centre is a mean and needn't be a level. Weight in a distant band can pull a mark far out, and the centre too.", "Densities of states are of both spins, and are converged to about 5%, except beside narrow peaks and in dips. Those at the Fermi level are averaged over about 0.1 eV, so beside a steep edge they take in its tail.", "The rest of the states lies in shells that aren't named, such as most elements' outer s, or in no orbital, as between the atoms. Most metals' empty p shells aren't projected on, so their neighbours' counts and shares take in part of that weight."], "values": {"filled_shells": {"Rh 4d": {"electrons_per_atom": 8.2, "centre_eV": -2.97, "lower_mark_eV": -5.8, "upper_mark_eV": -0.7}, "Ge 4s": {"electrons_per_atom": 1.5, "centre_eV": -9.14, "lower_mark_eV": -10.9, "upper_mark_eV": -2.9}, "Ge 4p": {"electrons_per_atom": 2.6, "centre_eV": -4.07, "lower_mark_eV": -6.7, "upper_mark_eV": -1.1}, "B 2p": {"electrons_per_atom": 2.3, "centre_eV": -4.69, "lower_mark_eV": -6.4, "upper_mark_eV": -1.8}}, "states_at_the_fermi_level_per_eV_per_atom": 0.5, "mean_states_per_eV_per_atom_in_ranges_from_the_fermi_level": {"−1.5 to 0 eV": 1.03, "−0.3 to 0 eV": 0.7, "0 to 0.3 eV": 0.43, "0 to 1.5 eV": 0.42}, "shares_at_the_fermi_level_percent": {"Rh 4d": 83, "Ge 4p": 5, "B 2p": 5, "Ge 4s": 1, "the rest": 6}, "states_at_the_fermi_level_per_eV_per_atom_of_its_element": {"Rh 4d": 0.67, "Ge 4s": 0.047, "Ge 4p": 0.19, "B 2p": 0.092}}, "structure": {"cell": {"a": 3.15, "b": 5.457, "c": 11.503}, "sites": [["Rh", "2a", 0, 0, 0], ["Rh", "8l", 0, 0.2537, 0.3481], ["Ge", "2d", 0.5, 0, 0.5], ["B", "4i", 0, 0, 0.2006]], "relaxed_in": "r²SCAN", "starting_structure": "a calculated one from the Alexandria database"}, "ground_state": {"method": "r²SCAN", "program": "our DFT code", "energy_above_hull_meV_per_atom": 85, "magnetic_order": "none"}, "notes_on_the_results": {"notes": ["Within 1.5 eV of the Fermi level the density of states, per eV and atom and averaged over about 0.1 eV, is highest (1.26) at −0.60 eV. It stays above half of that from −2.53 to −0.08 eV, which reaches beyond those 1.5 eV. Within 1.5 eV of the Fermi level it is lowest (0.32) at +1.25 eV."]}, "run_times": {"this_property": ["Our DFT code, r²SCAN single point with density of states (8 atoms, 12×12×12 k-mesh, 22×22×22 k-mesh for the density of states): 35 s on 16 vCPUs (AMD EPYC)."]}}